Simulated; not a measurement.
{"formula": "ZrO2", "space_group": "Pbca", "property": "point defect", "of": {"defect": "interstitial O"}, "method": {"name": "r²SCAN supercell at one k-point, searched from several starting structures in PBEsol, corrected for its size, and set against HSE06's band edges", "program": "VASP 6.6.1, with our DFT code for the band edges and the permittivity, and pydefect 0.10.1 for the correction"}, "notes": ["Charges from +2 to −2 were calculated, in a supercell of 96 atoms whose images lie 10.5 Å apart. There, at one mean-value k-point, away from Γ, VASP relaxed 19 defect structures with PBEsol, and then, with r²SCAN, the best at each charge that the defect held. A relaxation stops, often at its first step in the second functional, once it is predicted to gain under 4 meV more in the first or 8 meV in the second, and that gain is counted. One that runs out of steps may have up to 50 meV left. The size correction (after Kumagai and Oba) uses a static permittivity of 22 to 28 by axis.", "The remaining notes are on the crystal's structure and ground state.", "The gap in r²SCAN is typically 20 to 30% too narrow, by our tests."], "caution": "Some of these results are doubtful; see the notes after them.", "structure": {"cell": {"a": 5.099, "b": 10.092, "c": 5.27}, "sites": [["Zr", "8c", 0.247, 0.1156, 0.0342], ["O", "8c", 0.0021, 0.0222, 0.7388], ["O", "8c", 0.1277, 0.7104, 0.3742]], "relaxed_in": "r²SCAN", "starting_structure": "a calculated one from the Materials Project"}, "values": {"host_band_gap_eV": 5.38, "stable_charges": [0, -2], "further_charges_may_be_stable": true, "transition_levels": [{"charges": "0/-2", "above_valence_band_eV": 2.3, "below_conduction_band_eV": 3.08}], "formation_energy_with_fermi_level_at_valence_band_top_eV": {"0": 2.98, "-1": 5.63, "-2": 7.57}, "formation_energy_with_fermi_level_in_mid_gap_eV": 2.2, "growth_for_these_energies": {"favours_the_defect": "most", "chemical_potentials_from_elements_at_0_K_eV": {"O": -1.1}, "in_equilibrium_with": ["O₂ gas at 1000 K and 1 bar"]}, "opposite_growth": {"chemical_potentials_from_elements_at_0_K_eV": {"O": -5.38}, "in_equilibrium_with": ["solid ZrO (structure by analogy)"], "adds_to_formation_energy_eV": 4.28}}, "ground_state": {"method": "r²SCAN", "program": "our DFT code", "energy_above_hull_meV_per_atom": 13, "magnetic_order": "none"}, "notes_on_the_results": {"notes": ["Aligned by the mean electrostatic potential, HSE06's valence-band top lies 0.73 eV below r²SCAN's, and its conduction-band bottom 0.37 eV above r²SCAN's, whose gap is 4.27 eV with the supercell's settings. Unless it is said below, a deep level stays put while those edges move, so its depth changes by that edge's shift.", "The level (0/−2) takes more than one electron at once (negative U), and there the charge −1 lies 0.36 eV higher.", "At a charge of −2, it has 3 Zr at 2.08 Å and 5 O at 2.21 to 2.46 Å, and one O atom has moved 1.0 Å away from it. At a charge of 0, it has 1 O at 1.48 Å. At a charge of +2, it has 1 O at 1.48 Å, and one O atom has moved 1.2 Å away from it.", "From its element at 0 K, whatever else that would form, it costs 1.10 eV less.", "At a charge of 0 the defect can capture an electron from the conduction-band bottom, which frees 2.72 eV. Its luminescence isn't settled, since with the atoms held the charge of −1 didn't stay on the defect, so these numbers are only for information. The atoms then move, by 3.8 amu^½ Å in mass-weighted distance, and give 2.67 eV to phonons, so the emission peaks at 0.05 eV. Of that relaxation, 0.20 eV is the correction for the cell's size, mostly for the ions' polarisation beyond it. The motion and its forces are only those within the cell. By the forces that set off that motion, the phonons' mean energy is 8 meV, and so the Huang–Rhys factor is 335. That makes the band 0.34 eV wide at half its height in the cold, and 0.88 eV at 300 K. The two states' parabolas cross 0.00 eV up, which is the classical barrier to capture without light. Any error in HSE06's gap passes into these energies. This capture is at the level (0/−1), 2.66 eV above the valence-band top and 2.72 eV below the conduction-band bottom. That isn't among the levels above, since the state at a charge of −1 misses being stable by 0.36 eV where it comes nearest. In that state, with one unpaired electron and 80% of the atoms' spin on two O, it has 1 O at 1.95 Å and 3 Zr at 2.08 to 2.26 Å, and one O atom has moved 0.9 Å away from it.", "At a charge of +2, but for the move of the valence-band top to HSE06's, holes are bound hardly more deeply than in the perfect crystal, if at all, and may lie on the host. So that charge isn't counted. Whether a charge more positive than 0 is stable isn't known, since that turns on an energy that this method can't give.", "These numbers aren't settled, and are only for information. With the Fermi level at the valence-band top, the formation energy came out at 0.88 eV at a charge of +2 and 2.00 eV at +1. Counted from the valence-band top, the runs put the level (+2/0) at 1.05 eV.", "O₂ is taken as no richer than at 1000 K and 1 bar, and all else is at 0 K. With the Fermi level less than 1.59 eV below the conduction-band bottom its energy is below zero, so it would form until it had pushed the Fermi level back.", "Each charge's spin was chosen at a k-point that splits degenerate levels, and in PBEsol unless another came close there, so a higher one may be the true one. Only its likeliest places were calculated, so a lower one may have been missed. Only the nearest neighbours are listed, so longer bonds may be left out. HSE06 often makes so wide a gap too narrow, by a few tenths of an eV or, in the widest, by over 2 eV, so levels may lie further from one edge or both than is given, and one just inside the true gap may be missed. The edges' error also passes into the formation energies of charged states, and of those with a shallow or localised carrier.", "The remaining notes are on the crystal's structure and ground state.", "The crystal lies 13 meV per atom above another structure of this formula, a measured one (COD 2300296) in space group P2_1/c."], "on_the_method": {"known_error": "This sort of defect wasn't checked systematically, but donors' levels deeper than 0.1 eV were 0.4 eV from measured ones on average, and anion vacancies' 0.6 eV; formation energies were 0.5 eV off for Schottky and Frenkel pairs, nearly all in halides, and a like calculation of neutral oxygen vacancies was 0.8 eV off."}}, "run_times": {"this_property": ["Our DFT code, r²SCAN single point (24 atoms, 48 k-points): 15 s on 4 vCPUs (AMD EPYC).", "Our DFT code, HSE06 single point with band energies (24 atoms, 18 k-points, bands at 3 k-points): 66 s on 16 vCPUs (AMD EPYC).", "Our DFT code, r²SCAN single point with band energies (24 atoms, 64 k-points, bands at 4 k-points): 18 s on 4 vCPUs (AMD EPYC).", "Our DFT code, r²SCAN DFPT Γ-point phonons, permittivity and Born charges with their ground state (24 atoms, 48 k-points, further k-points of its own for the field's response): 71 s on 16 vCPUs (AMD EPYC).", "pydefect, finite-size charge corrections, 26 runs: 2 to 3 s each on 4 vCPUs (AMD EPYC), summing to 58 s.", "Its runs, timed or not, include those on the perfect crystal, and any on an element, but not those behind its hull of competing phases."]}}